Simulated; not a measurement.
{"formula": "Sr2SnS3F2", "space_group": "Pnma", "property": "orbital make-up of the electronic states", "method": {"name": "r²SCAN, with Löwdin's projections of the states", "program": "our DFT code", "known_error": "In our tests on 61 crystals, our DFT code and VASP agreed within 0.05 eV on a centre and 1 point on a share nine times in ten, but another choice of orbitals often changes a share by 10 to 60% of itself, and typically moves a centre by 0.1 eV, or by 0.3 for an early metal's d and 0.7 for a metal's p."}, "notes": ["Our DFT code projects the states on free atoms' orbitals, made orthogonal by Löwdin's method, and our own script averages over energy, so counts and shares are approximate.", "A shell's centre is the mean energy of the middle 80% of its filled states, over all its element's atoms, and its marks are the means around their 10% and 90% points. Its count includes its share of the bonds, so a formally empty shell has one too.", "Energies are from the valence-band top, and states are counted down to −12 eV, or −17 for Sn 5s. A shell may have gaps between its marks, so its centre is a mean and needn't be a level. Weight in a distant band can pull a mark far out, and the centre too.", "The shares of the highest filled and the lowest empty state are means over any states that are degenerate with them. Those within 0.3 eV can differ, since a flatter band nearby can outweigh that state.", "The rest of the states lies in shells that aren't named, such as most elements' outer s, or in no orbital, as between the atoms. Most metals' empty p shells aren't projected on, so their neighbours' counts and shares take in part of that weight.", "The empty d shell of Sr is projected on for the shares, and not for the counts.", "The d shell of Sr is wide enough to take in part of the neighbours' states, so its weight in the filled states can be too high.", "These states are calculated without spin–orbit coupling, which would split Sn 5p.", "The remaining notes are on the crystal's structure and ground state.", "The gap in r²SCAN is typically 20 to 30% too narrow, by our tests."], "caution": "Some of these results are doubtful; see the notes after them.", "structure": {"cell": {"a": 5.967, "b": 18.898, "c": 5.975}, "sites": [["Sr", "8d", 0.2469, 0.073, -0.0024], ["Sn", "4c", 0.343, 0.25, 0.5727], ["S", "4c", 0.2511, 0.25, -0.0238], ["S", "8d", 0.2571, 0.6326, -0.0137], ["F", "8d", 0.0008, 0.4997, 0.2525]], "relaxed_in": "r²SCAN", "starting_structure": "a measured one from the Crystallography Open Database"}, "values": {"filled_shells": {"Sn 5s": {"electrons_per_atom": 1.2, "centre_eV": -7.89, "lower_mark_eV": -13.0, "upper_mark_eV": -5.0}, "Sn 5p": {"electrons_per_atom": 1.8, "centre_eV": -4.64, "lower_mark_eV": -11.4, "upper_mark_eV": -1.8}, "S 3p": {"electrons_per_atom": 4.9, "centre_eV": -1.44, "lower_mark_eV": -4.1, "upper_mark_eV": -0.3}, "F 2p": {"electrons_per_atom": 5.8, "centre_eV": -3.81, "lower_mark_eV": -4.3, "upper_mark_eV": -3.2}}, "shares_within_0.3_eV_of_the_valence_band_top_percent": {"S 3p": 92, "Sr 4d": 5, "F 2p": 1, "the rest": 2}, "shares_within_0.3_eV_of_the_conduction_band_bottom_percent": {"S 3p": 44, "Sn 5s": 32, "Sr 4d": 5, "Sn 5p": 4, "F 2p": 1, "the rest": 14}, "shares_of_the_highest_filled_state_percent": {"S 3p": 95, "Sr 4d": 2, "F 2p": 1, "the rest": 1}, "shares_of_the_lowest_empty_state_percent": {"S 3p": 43, "Sn 5s": 31, "Sn 5p": 2, "Sr 4d": 1, "the rest": 23}}, "ground_state": {"method": "r²SCAN", "program": "our DFT code", "energy_above_hull_meV_per_atom": 0, "magnetic_order": "none"}, "notes_on_the_results": {"notes": ["What a shell has below the lowest energy that is counted, as in the 2s bands of N, O and F, is left out, so its count can be short. That limit may run through a band here, so the marks and centres of Sn 5p may depend on it."]}, "run_times": {"this_property": ["Our DFT code, r²SCAN single point with density of states, 2 runs (32 atoms, 75 k-points, 300-point k-mesh for the density of states): 61 to 63 s each on 16 vCPUs (AMD EPYC).", "Of these, the runs added for the analysis of the shells (methods run: r²SCAN) used 17 vCPU-minutes.", "Of these, the runs added for the analysis of the band edges (methods run: r²SCAN) used 16 vCPU-minutes.", "A calculation may also rest on runs that weren't added for it."]}}